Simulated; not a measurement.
{"material": "amorphous Al₇₁Si₂₉ oxynitride with 17% N", "family": "silicate glasses and oxynitrides", "design": {"base": "Al", "second": "Si", "second_percent": 29, "third": null, "third_percent": 0, "fourth": null, "fourth_percent": 0, "nitrogen": 17}, "nominal_atomic_percent": {"Al": 28.22, "N": 10.24, "O": 50.01, "Si": 11.53}, "method": "One cell of this glass, which learned potentials quenched from the melt and DFT then relaxed. One cell's values scatter about the glass's. Springs kept the hot anions from pairing. So fast a quench leaves more disorder than a real glass has, and the composition may really crystallise or unmix. VASP then calculated the cells in r²SCAN+rVV10 at one k-point, without spin. A cell counts as relaxed if no force is over 0.15 eV/Å. A learned potential proposes how the ions follow a strain or a field, and directions in which it slides are pinned. That can leave one cell's modulus a fifth too high. The moduli are Voigt's averages, an upper bound. Neighbours are counted within 1.32 times the cation's usual distance to its three nearest anions, and their means are over the cations. The mean bond length averages each kind of bond's median. The formation energy is from the elements' crystals and molecules, whose runs had their own cutoff and k-meshes, with no correction. The electrons' responses are plain r²SCAN's. The spectrum is of independent electrons on a finer mesh, with the empty bands raised by HSE06's shift. Tauc's line is fitted where α is 30,000 to 200,000 per cm, and no gap is given where it ends well below the cells' lowest transitions. The index is at 633 nm, from ε∞ in a finite field, with that spectrum's dispersion.", "check_against_measurements": {"summary": "Against measurements on dense films and bulk glasses of oxides and oxynitrides, this method's mean error, and its root-mean-square error in a change, were: density 1% low and 5% (45 cases); Young's modulus 18% low and 21% (29 cases); index 1% high and 3% (34 cases); dielectric constant κ 3% low and 37% (76 cases); Tauc gap 13% low and 23% (31 cases, and 1 with no value). Over amorphous materials of all sorts, they were 1% high and 2% for 50 bond lengths, and 1% high and 13% for 53 coordination numbers. No formation energy or thermal conductivity was compared.", "properties": {"density": {"bar": "met", "least_change_taken_as_resolved": "12%"}, "Young's modulus": {"bar": "missed, with an error in a change of 21% (23% among films), against a bar of 11% and 64% for predicting no change", "least_change_taken_as_resolved": "26%"}, "refractive index": {"bar": "missed, with an error in a change of 4.1% among films, against a bar of 3.5% and 19% for predicting no change", "least_change_taken_as_resolved": "7%"}, "dielectric constant κ": {"bar": "missed, with an error in a change of 37% (45% among films), against a bar of 15% and 90% for predicting no change", "least_change_taken_as_resolved": "57%"}, "Tauc gap": {"bar": "missed, with an error in a change of 23%, against a bar of 9% and 39% for predicting no change", "least_change_taken_as_resolved": "26%"}, "mean bond length": {"bar": "missed, with an error in a change of 2.7% among films, against a bar of 2% and 22% for predicting no change", "least_change_taken_as_resolved": "4%"}, "mean coordination number": {"bar": "missed, with an error in a change of 13% (15% among films), against a bar of 10% and 69% for predicting no change", "least_change_taken_as_resolved": "17%"}}}, "atoms_in_the_cell": {"Al": 28, "N": 10, "O": 51, "Si": 12}, "density_g_per_cm3": 2.962, "youngs_modulus_gpa": 146.864, "mean_coordination": 4.25, "mean_bond_length_angstrom": 1.772, "formation_energy_ev_per_atom": -2.767, "static_dielectric_constant": 7.639, "refractive_index": 1.704, "tauc_gap_ev": 5.448, "bulk_modulus_gpa": 102.2, "shear_modulus_gpa": 58.257, "electronic_dielectric_constant": 2.855, "hse06_gap_between_levels_at_gamma_ev": 4.926, "failures": [], "structure_from_the_learned_potential": {"cubic_cell_side_angstrom": 10.476, "positions_angstrom": {"Al": [[2.09, 3.131, 8.553], [9.95, 9.63, 4.286], [0.967, 6.714, 3.665], [1.956, 3.265, 4.396], [7.249, 3.761, 6.687], [6.131, 6.743, 6.216], [0.472, 9.822, 0.628], [8.6, 8.173, 1.683], [7.889, 8.669, 9.399], [7.426, 8.825, 4.501], [1.985, 5.719, 6.395], [6.281, 6.565, 3.409], [8.426, 2.518, 0.981], [7.028, 1.088, 7.681], [1.836, 0.749, 6.398], [2.821, 0.043, 1.84], [4.043, 1.031, 8.61], [9.789, 4.973, 5.644], [2.475, 8.546, 4.61], [9.83, 4.303, 8.733], [9.954, 1.653, 8.991], [3.429, 8.499, 10.271], [2.709, 8.704, 7.496], [10.286, 4.725, 2.401], [3.158, 5.796, 1.449], [7.922, 5.315, 0.984], [0.681, 6.583, 0.451], [3.707, 0.381, 4.659]], "N": [[6.749, 4.599, 10.173], [8.471, 3.955, 2.184], [1.422, 5.862, 2.106], [2.607, 6.745, 10.251], [2.545, 4.748, 7.933], [2.885, 9.712, 5.961], [9.177, 8.435, 8.1], [4.562, 2.425, 9.708], [3.504, 9.49, 3.298], [3.908, 9.479, 8.732]], "O": [[2.29, 6.779, 4.881], [5.013, 6.171, 4.951], [4.353, 6.822, 2.384], [7.319, 7.092, 4.948], [2.278, 1.579, 4.89], [0.389, 2.927, 8.136], [6.038, 8.371, 3.276], [8.879, 9.408, 5.691], [9.398, 1.367, 1.751], [1.235, 8.259, 8.298], [0.799, 8.512, 3.986], [3.459, 4.117, 4.221], [5.268, 0.599, 7.343], [3.152, 6.998, 7.332], [4.685, 8.965, 0.939], [9.696, 5.569, 0.855], [5.634, 8.261, 6.867], [6.137, 4.658, 3.425], [0.117, 0.345, 9.802], [8.215, 4.168, 4.982], [3.508, 1.601, 1.663], [1.082, 0.354, 2.141], [8.936, 4.422, 7.22], [0.702, 3.048, 3.023], [7.531, 6.695, 2.029], [4.886, 1.588, 4.636], [10.422, 6.042, 9.095], [6.827, 2.746, 8.31], [8.775, 0.729, 7.899], [10.376, 8.144, 1.022], [9.24, 3.048, 9.921], [10.188, 0.863, 4.233], [2.226, 9.516, 0.514], [6.778, 9.843, 8.615], [0.207, 6.44, 6.591], [8.128, 9.268, 0.485], [10.03, 5.706, 3.959], [0.407, 10.44, 6.841], [7.285, 1.908, 6.109], [2.629, 1.597, 7.743], [2.045, 2.9, 10.289], [6.912, 1.986, 0.393], [8.709, 8.94, 3.254], [4.796, 6.163, 9.146], [7.231, 7.07, 9.596], [1.063, 4.29, 5.542], [7.146, 2.152, 3.573], [6.577, 10.25, 4.904], [6.632, 5.567, 7.453], [5.642, 3.824, 5.875], [3.865, 4.238, 1.206]], "Si": [[10.441, 7.308, 8.001], [4.655, 8.462, 2.455], [3.226, 6.045, 8.743], [0.09, 1.485, 2.809], [6.369, 5.835, 9.078], [9.446, 9.834, 7.18], [6.195, 2.985, 9.84], [5.384, 9.467, 7.851], [3.485, 2.808, 0.566], [6.455, 1.35, 4.807], [4.914, 4.543, 4.679], [7.55, 3.707, 3.561]]}}, "structure_relaxed_by_dft": {"cubic_cell_side_angstrom": 10.472, "positions_angstrom": {"Al": [[2.084, 3.129, 8.538], [9.956, 9.62, 4.28], [0.962, 6.704, 3.66], [1.948, 3.271, 4.394], [7.248, 3.761, 6.693], [6.132, 6.735, 6.214], [0.482, 9.816, 0.629], [8.59, 8.178, 1.679], [7.891, 8.666, 9.406], [7.437, 8.814, 4.506], [1.987, 5.714, 6.391], [6.275, 6.565, 3.409], [8.421, 2.511, 0.975], [7.027, 1.092, 7.677], [1.829, 0.756, 6.394], [2.822, 0.039, 1.839], [4.036, 1.024, 8.609], [9.778, 4.974, 5.637], [2.484, 8.534, 4.607], [9.822, 4.299, 8.726], [9.952, 1.647, 8.983], [3.436, 8.486, 10.271], [2.703, 8.705, 7.494], [10.273, 4.727, 2.391], [3.157, 5.795, 1.453], [7.911, 5.329, 0.971], [0.681, 6.579, 0.456], [3.699, 0.383, 4.657]], "N": [[6.722, 4.599, 10.174], [8.462, 3.956, 2.173], [1.421, 5.852, 2.103], [2.603, 6.74, 10.253], [2.566, 4.742, 7.928], [2.88, 9.713, 5.957], [9.168, 8.424, 8.1], [4.548, 2.423, 9.7], [3.508, 9.487, 3.296], [3.909, 9.474, 8.731]], "O": [[2.286, 6.768, 4.877], [5.011, 6.172, 4.948], [4.361, 6.823, 2.384], [7.322, 7.078, 4.944], [2.275, 1.587, 4.889], [0.384, 2.921, 8.123], [6.04, 8.375, 3.288], [8.891, 9.381, 5.688], [9.391, 1.366, 1.755], [1.23, 8.26, 8.288], [0.808, 8.504, 3.976], [3.459, 4.109, 4.21], [5.27, 0.602, 7.349], [3.142, 7.002, 7.323], [4.695, 8.966, 0.937], [9.684, 5.578, 0.854], [5.635, 8.257, 6.857], [6.128, 4.654, 3.422], [0.13, 0.344, 9.799], [8.211, 4.165, 4.975], [3.489, 1.603, 1.655], [1.084, 0.347, 2.143], [8.928, 4.426, 7.215], [0.704, 3.047, 3.018], [7.52, 6.701, 2.03], [4.89, 1.578, 4.639], [10.423, 6.032, 9.09], [6.824, 2.749, 8.309], [8.768, 0.721, 7.905], [10.365, 8.148, 1.012], [9.236, 3.041, 9.916], [10.187, 0.862, 4.238], [2.23, 9.502, 0.519], [6.781, 9.828, 8.609], [0.205, 6.437, 6.585], [8.108, 9.285, 0.494], [10.02, 5.702, 3.954], [0.403, 10.448, 6.845], [7.291, 1.916, 6.111], [2.625, 1.593, 7.742], [2.028, 2.91, 10.278], [6.9, 1.985, 0.401], [8.711, 8.936, 3.252], [4.804, 6.24, 9.136], [7.269, 7.052, 9.62], [1.056, 4.29, 5.54], [7.141, 2.148, 3.573], [6.597, 10.238, 4.933], [6.63, 5.569, 7.459], [5.64, 3.831, 5.882], [3.863, 4.24, 1.193]], "Si": [[10.433, 7.302, 7.997], [4.663, 8.468, 2.457], [3.23, 6.051, 8.739], [0.091, 1.485, 2.809], [6.366, 5.844, 9.085], [9.443, 9.823, 7.181], [6.182, 2.982, 9.84], [5.383, 9.459, 7.849], [3.474, 2.809, 0.558], [6.463, 1.341, 4.811], [4.911, 4.541, 4.678], [7.547, 3.705, 3.55]]}}, "run_times": ["melt and quench on the learned potential PET-MAD-S 1.6 (with VASP's single points, to correct its pressure), 6 runs (98 to 103 atoms): 6,072 to 8,156 s each on 4 vCPUs (AMD EPYC).", "r²SCAN+rVV10 relaxation in VASP, 6 runs (98 to 103 atoms): 197 to 497 s each on 16 vCPUs (AMD EPYC, Intel Xeon).", "r²SCAN response to a field in VASP, 4 runs (98 to 103 atoms): 327 to 1,293 s each on 16 vCPUs (AMD EPYC, Intel Xeon).", "r²SCAN+rVV10 force constants in VASP, 4 runs (98 to 103 atoms): 349 to 757 s each on 16 vCPUs (AMD EPYC).", "r²SCAN+rVV10 elastic constants in VASP, 6 runs (98 to 103 atoms): 580 to 853 s each on 16 vCPUs (AMD EPYC, Intel Xeon).", "HSE06 levels in VASP, 4 runs (98 to 103 atoms): 124 to 142 s each on 16 vCPUs (AMD EPYC).", "r²SCAN optical spectrum in VASP, 4 runs (98 to 103 atoms): 367 to 632 s each on 16 vCPUs (AMD EPYC, Intel Xeon)."]}